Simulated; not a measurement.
{"formula": "Ba4Y2Cu6O13", "space_group": "Fmmm", "property": "refractive index and optical absorption", "method": {"name": "r²SCAN by independent particles, moved to HSE06's gap, without excitons, local fields, phonons or spin–orbit coupling", "program": "dft", "known_error": "We have no test on magnets, and in our tests on 54 other crystals with direct gaps over 1.2 eV, it missed the refractive index measured below the gap by 3% on average."}, "notes": ["The onsets share the error of HSE06's gap. In our tests on nine magnetic oxides of copper, HSE06's gap was always wider than the measured one, by 1.4 eV on average.", "Coordinates of k are in the reciprocal axes of the conventional cell.", "The remaining notes are on the crystal's structure and ground state.", "r²SCAN binds monovalent Cu in oxides too weakly against divalent Cu and the metal, by about 0.1 eV for each Cu atom in our test against measurement. So it makes Cu₂O unstable against CuO and Cu, though the real one is stable.", "r²SCAN can choose the wrong magnetic order, or give one to a crystal that really has none."], "caution": "Some of these results are doubtful; see the notes after them.", "structure": {"cell": {"a": 7.659, "b": 7.782, "c": 23.625}, "sites": [["Ba", "16n", 0.2421, 0, 0.0958], ["Y", "8d", 0.25, 0, 0.25], ["Cu", "8h", 0, 0.2408, 0], ["Cu", "16m", 0, 0.2487, 0.3179], ["O", "4a", 0, 0, 0], ["O", "8i", 0, 0, 0.188], ["O", "8i", 0, 0, 0.3094], ["O", "16j", 0.25, 0.25, 0.1896], ["O", "16m", 0, 0.2281, 0.4243]], "relaxed_in": "r²SCAN", "starting_structure": "a calculated one from the Alexandria database"}, "values": {"refractive_index_at_long_wavelengths": 2.43, "electronic_permittivity": 5.92, "refractive_index_at_589_nm": 2.78, "refractive_index_at_589_nm_by_polarisation": {"along a": 2.59, "along b": 3.4, "along c": 2.23}, "birefringence_at_long_wavelengths": 0.693, "birefringence_at_589_nm": 1.162, "abbe_number": null, "onset_of_direct_absorption_at_1_per_μm_eV": 2.63, "onset_above_band_gap_eV": 0.29, "onset_of_direct_absorption_at_10_per_μm_eV": 2.8, "direct_absorption_at_589_nm_per_μm": 0, "efficiency_of_an_ideal_solar_cell_0.5_μm_thick_by_direct_absorption_percent": 11.6}, "ground_state": {"method": "r²SCAN", "program": "dft", "energy_above_hull_meV_per_atom": 7, "magnetic_order": "antiferromagnetic"}, "notes_on_the_results": {"notes": ["Every transition is moved up by 1.80 eV, which makes the least direct gap 2.37 eV, as in HSE06. The band gap in HSE06 is 2.34 eV, and without phonons nothing is absorbed between the two. The calculated cell is nearly 2 copies of a smaller one, whose bands it folds together, so the least direct gap here may be an indirect gap of that smaller cell.", "The transition across r²SCAN's least direct gap, at the zone-boundary point k = (0.5, 0.5, 0.5) in this cell's folded zone, is weak: its Kane energy 2|p|²/m is 0.02 eV, as a mean over polarisations (0.00 along a, 0.04 along b and 0.01 along c). That is summed over the 2 transitions within about 0.03 eV of the lowest. The first transition at that point whose mean Kane energy is 1 eV or more lies 0.75 eV higher.", "Some polarisation reaches 1 per μm at 2.38 eV, and at 2.77 eV all of them do, a spread of 0.39 eV. By axis, it is first reached at 2.77 eV along a, 2.38 eV along b and 2.67 eV along c. In between, the strongest absorption falls back to 1.6 per μm, at 2.54 eV.", "Up to 9 eV, the mean ε₂, smoothed by 0.1 eV, has peaks of 14 at 3.1 eV and 2.9 at 7.0 eV.", "The mean index rises by 0.5198 from 656 to 486 nm, for an Abbe number of 3.4, which doesn't count, since the crystal absorbs at or near those wavelengths.", "Sunlight (AM1.5G) offers 8.3 mA/cm² above the band gap of 2.34 eV, of which a film 500 nm thick on a mirror, with no reflection at its front, absorbs 6.2. With only the radiative loss of a perfect absorber with that gap, a film's efficiency would be 11.6%. That is as uncertain as the absorption near the edge.", "The shift exceeds the gap that it corrects, so the strength of the absorption near the edge is uncertain. Where that absorption is strong, the index is uncertain too, even at long wavelengths. In a magnet one shift for all transitions is crude, and those within an ion's own shell, which colour many such crystals, are missing.", "HSE06's run for the gap ends with other moments than the ground state's: the moment on one Cu goes from 0.10 to 0.52 μB.", "The remaining notes are on the crystal's structure and ground state.", "Without a U, the gap in r²SCAN of a compound with moments on an open d shell can be several times too narrow."]}, "run_times": {"this_property": ["HSE06 single point with band energies (25 atoms, 25 k-points, bands at 6 k-points, spin-polarised): 2.1 min on 16 vCPUs (AMD EPYC).", "r²SCAN single point with independent-particle optics (25 atoms, 100 k-points, 50-point k-mesh for the optics, 233 bands, k·p interpolation between the k-points, spin-polarised): 2.5 min on 16 vCPUs (AMD EPYC).", "r²SCAN single point with independent-particle optics (25 atoms, 100 k-points, 1 k-point for the optics, 63 empty bands, spin-polarised): 1.9 min on 16 vCPUs (AMD EPYC).", "Together these used 1.7 vCPU-hours."]}}